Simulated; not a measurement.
{"material": "amorphous Si₃₂As₂₄Se₄₄", "nominal_atomic_percent": {"As": 24.0, "Se": 44.0, "Si": 32.0}, "how_its_cells_were_made": "A learned potential (a NEP) cooled 6 melts of about 100 atoms (starting temperature 1200 K) at 0.7 K/ps, under 0.3 GPa, and another, PET-MAD, annealed them. VASP, in r²SCAN+rVV10 without spin, then relaxed each glass's atoms and volume at 0 K. The melts were cooled under a load, which was chosen to bring six trial glasses near their measured densities. So fast a quench leaves more disorder than a real glass has, and the composition may really crystallise or unmix.", "cell": "Number 5 of 6. One cell's values scatter about the glass's.", "atoms_in_the_cell": {"As": 24, "Se": 44, "Si": 32}, "structure": {"method": "A learned potential's quench, last relaxed in r²SCAN+rVV10 by our DFT code.", "cubic_cell_side_angstrom": 14.833, "positions_angstrom": {"As": [[1.05, 6.44, 0.39], [0.5, 9.69, 3.12], [13.87, 5.42, 1.37], [5.34, 12.71, 11.15], [8.3, 5.84, 1.29], [14.73, 14.38, 1.66], [1.19, 4.16, 11.41], [2.46, 8.14, 2.9], [6.41, 7.65, 13.89], [2.41, 3.57, 1.82], [7.68, 8.27, 1.11], [6.26, 5.32, 14.81], [9.68, 8.7, 11.95], [14.07, 9.79, 10.9], [0.21, 3.92, 4.69], [1.5, 0.21, 14.72], [0.05, 3.07, 13.38], [0.0, 1.47, 5.27], [12.92, 4.35, 14.13], [7.96, 10.12, 10.93], [3.04, 13.07, 14.37], [1.13, 6.61, 11.5], [14.44, 7.05, 13.37], [12.63, 1.21, 4.13]], "Se": [[11.33, 4.76, 3.28], [5.18, 14.07, 9.19], [3.52, 11.03, 5.35], [11.67, 4.0, 6.66], [6.23, 8.64, 10.19], [9.64, 12.58, 4.74], [5.56, 6.04, 8.17], [14.82, 10.16, 6.6], [10.93, 13.6, 1.51], [7.37, 0.21, 2.61], [9.16, 6.88, 8.41], [9.82, 5.89, 14.26], [3.24, 4.26, 12.77], [2.42, 9.78, 12.79], [9.74, 12.03, 13.21], [5.01, 5.73, 1.99], [2.78, 9.3, 9.14], [2.7, 7.32, 6.24], [11.26, 9.77, 8.87], [1.5, 12.65, 10.6], [9.01, 2.04, 4.92], [7.63, 5.26, 11.36], [3.33, 0.19, 3.35], [4.01, 2.97, 9.36], [11.73, 0.89, 13.33], [1.03, 11.16, 1.32], [2.93, 0.83, 11.73], [3.96, 9.25, 1.37], [0.51, 13.18, 5.24], [12.19, 6.39, 10.57], [8.24, 5.43, 5.39], [5.29, 3.16, 5.85], [14.56, 7.03, 8.02], [9.27, 12.87, 8.55], [5.86, 8.29, 4.52], [7.78, 2.96, 8.32], [9.93, 2.27, 1.13], [7.87, 10.06, 7.02], [4.93, 1.68, 0.3], [6.78, 11.61, 2.41], [12.11, 10.12, 0.75], [13.46, 12.67, 13.58], [6.68, 1.51, 11.67], [6.46, 13.4, 5.85]], "Si": [[1.74, 4.28, 14.5], [6.85, 13.44, 1.04], [1.08, 14.8, 3.7], [7.55, 3.34, 6.05], [1.29, 11.07, 4.94], [9.11, 10.59, 8.85], [11.51, 12.15, 14.7], [4.79, 1.11, 10.43], [5.63, 7.93, 2.25], [10.04, 4.11, 5.05], [3.67, 8.83, 4.8], [14.12, 10.76, 14.68], [2.96, 1.33, 1.38], [12.09, 2.33, 0.28], [13.6, 1.63, 1.98], [10.55, 7.87, 9.94], [5.09, 14.3, 14.55], [7.23, 6.67, 9.6], [7.61, 13.17, 3.88], [8.38, 6.9, 12.79], [8.31, 12.26, 6.57], [3.18, 13.41, 11.99], [10.07, 0.31, 14.81], [0.16, 9.31, 13.07], [1.33, 8.59, 7.53], [6.49, 14.28, 12.64], [5.69, 3.75, 8.05], [1.53, 10.36, 10.75], [8.36, 13.7, 14.03], [14.19, 7.48, 10.22], [12.73, 3.53, 4.67], [0.11, 3.52, 2.36]]}}, "density": {"method": "The volume that VASP's r²SCAN+rVV10 gave after the learned potential's quench.", "known_error": "It was about 4% under the measured density in 32 chalcogenide glasses and films.", "g_per_cm3": 3.14}, "thermal_conductivity": {"method": "Calculated by the harmonic theory of Allen and Feldman, in r²SCAN+rVV10 without spin, by our plane-wave PAW DFT code. That relaxed the cell's atoms again at its volume, to 0.003 eV/Å, and found its force constants by perturbation theory, at 300 eV and Γ. They were interpolated to 4×4×4 wavevectors, with the long-ranged forces of the Born charges. A mode's diffusivity sums its couplings to the others by the heat flux, and we gave that sum's delta function a Gaussian's standard deviation of 0.57 meV, which is four spacings of the lower half of the modes. The modes have Bose–Einstein statistics, and the structure is frozen at every temperature. Anharmonicity, the long free paths of sound waves, any electrons' heat and a film's interfaces are left out.", "known_error": "It usually reads low, and it failed its check on changes. For about 35 chalcogenide glasses and films at room temperature, it gave a median of about 0.75 of the measured value, and 0.6 to 1.15 for eight in ten. Most bulk selenides read about 0.7, as did Ge₂Sb₂Te₅, the best-measured film, while one laboratory's films and two Te-rich glasses mostly read high. It followed the changes among bulk Ge–Ga–Se glasses, but among like tellurides it did worse than assuming none. Other temperatures are unchecked, and many such glasses soften or crystallise below 600 K.", "at_300_k_w_per_m_k": 0.138, "along_x_y_and_z_at_300_k_w_per_m_k": [0.132, 0.118, 0.165], "by_temperature_w_per_m_k": {"100 K": 0.112, "150 K": 0.124, "200 K": 0.131, "250 K": 0.136, "300 K": 0.138, "400 K": 0.141, "500 K": 0.143, "600 K": 0.144}}, "dielectric_response": {"method": "Perturbation theory in r²SCAN+rVV10 by our DFT code, on one shifted k-point, with the ions' part from the harmonic modes at Γ. One soft mode can dominate that part in a cell.", "known_error": "These weren't checked against measurements, and defect levels in a quenched cell's gap can inflate them. In 99 chalcogenide cells the electronic constant was a median 6% above that of a method in VASP, and the static one 9%.", "electronic_dielectric_constant": 5.0, "static_dielectric_constant": 5.99, "mean_born_charges_e": {"As": -0.16, "Se": -1.18, "Si": 1.74}}, "run_times": ["r²SCAN+rVV10 relaxation, perturbation theory with a field and Allen–Feldman sums in our DFT code (100 atoms): 879 s on 16 vCPUs (AMD EPYC)."]}